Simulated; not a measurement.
{"formula": "Sc3Cu4Ga4", "space_group": "Immm", "property": "plasma frequency and Fermi velocity", "method": {"name": "r²SCAN", "program": "The DFT code and BoltzTraP2 26.3.1", "known_error": "In our tests on 28 metals, its plasma frequencies missed the measured ones by 13% in the median and were mostly too high, most of all in the magnets Fe and FeSn, at 1.7 and 2.6 times the measured."}, "notes": ["BoltzTraP2 interpolated the bands from 4063 irreducible k-points. The sums over the Fermi surface are at 300 K, without spin–orbit coupling. The plasma frequency is Drude's, unscreened. All electrons are taken to have one mean free path λ, which isn't calculated. Correlations that make electrons heavier are left out."], "values": {"plasma_frequency_eV": 3.85, "rms_fermi_velocity_1e5_m_per_s": 3.68, "resistivity_times_mean_free_path_1e-16_ohm_m2": 13.4, "lowest_plasma_frequency_eV": 3.59, "highest_plasma_frequency_eV": 4.14, "resistivity_times_mean_free_path_along_best_axis_1e-16_ohm_m2": 12.0, "resistivity_times_mean_free_path_along_worst_axis_1e-16_ohm_m2": 15.7}, "structure": {"cell": {"a": 4.049, "b": 6.615, "c": 13.163}, "sites": [["Sc", "2a", 0, 0, 0], ["Sc", "4j", 0.5, 0, 0.3758], ["Cu", "8l", 0, 0.3116, 0.3256], ["Ga", "4h", 0, 0.1904, 0.5], ["Ga", "4i", 0, 0, 0.2212]], "relaxed_in": "r²SCAN", "starting_structure": "a calculated one from the Alexandria database"}, "ground_state": {"method": "r²SCAN", "program": "dft", "energy_above_hull_meV_per_atom": 38, "magnetic_order": "none"}, "notes_on_the_results": {"notes": ["The plasma frequency is 4.14 eV along a, 3.80 along c and 3.59 along b, with a root mean square of 3.85. On their own k-mesh, these sums have 0.67 states per eV and atom at the Fermi level.", "The resistivity times λ is 12.0 × 10⁻¹⁶ Ω m² along a, 12.9 along c and 15.7 along b, with a harmonic mean of 13.4."]}, "run_times": {"this_property": ["r²SCAN single point with band energies, 13 runs (11 atoms, 240 k-points): from 8 s (bands at 77 k-points) to 32 s (bands at 1,016 k-points) on 16 vCPUs (AMD EPYC), summing to 4.7 min.", "BoltzTraP2, band interpolation and Boltzmann transport, 4 runs (11 atoms, 8 bands): from 3 s (77 irreducible k-points) to 12 s (1,483 irreducible k-points) on 4 vCPUs (AMD EPYC), summing to 22 s.", "BoltzTraP2, band interpolation and Boltzmann transport (11 atoms, 8 bands, 4,063 irreducible k-points): 2.2 min on 32 vCPUs (AMD EPYC).", "Together these used 2.5 vCPU-hours."]}}